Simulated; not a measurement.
{"formula": "Rh3Sn2", "space_group": "P-3m1", "property": "relaxed structure and formation energy", "method": {"name": "r²SCAN", "program": "dft", "known_error": "On alloys and other crystals with few anions or none in our tests, it missed measured formation enthalpies by 0.05 eV per atom and volumes by 1.5% on average. Its competing phases and elements may have used any of our builds. Put on one zero, their energies agreed within 0.13 meV per atom in nine of ten, but about one magnetic run in fifty ended in another state."}, "notes": ["A learned potential took the relaxation's first steps, and DFT finished it. No distortion of lower symmetry was looked for, except any that an order of spins or orbitals brings, so the crystal may be unstable against one.", "The values with spin–orbit coupling rest on a further run, with no atom moved. All the others leave it out.", "The hull is built from a list of measured and predicted phases of these elements, in the same method. Most of those were relaxed by a learned potential and then loosely by DFT, which in a few left the potential's cell as it was.", "In our tests the cohesive energies of 22 transition metals missed by 0.4 eV per atom on average, and a compound carries its elements' errors in proportion.", "The states at the Fermi level are averaged over about 0.1 eV.", "A label such as Rh1 counts that element's sites, in the structure's order.", "The formation energy is relative to fcc Rh and grey Sn.", "Our list of phases has no other structure of this formula, so none was compared.", "r²SCAN puts grey tin, the reference for Sn, about 0.1 eV per atom too far below white tin, the metal (against the real difference in Mehl et al., arXiv:2010.07168). So a metal's formation energy can be about 0.1 eV too high for each Sn atom, as our fit to measured intermetallics also finds, with a wide scatter. That changes its energy above the hull only where elemental Sn is a competing phase."], "structure": {"cell": {"a": 4.359, "c": 5.409}, "sites": [["Rh", "1a", 0, 0, 0], ["Rh", "2d", "1/3", "2/3", 0.3178], ["Sn", "2d", "1/3", "2/3", 0.7995]], "relaxed_in": "r²SCAN", "before_relaxation": {"source": "a calculated one from the Open Quantum Materials Database", "space_group": "P-3m1", "cell": {"a": 4.382, "c": 5.481}, "sites": [["Rh", "1a", 0, 0, 0], ["Rh", "2d", "1/3", "2/3", 0.3215], ["Sn", "2d", "1/3", "2/3", 0.8011]]}}, "values": {"formation_energy_eV_per_atom": -0.348, "energy_above_hull_meV_per_atom": 72, "cohesive_energy_eV_per_atom": 4.92, "band_gap_eV": 0.0, "states_at_fermi_level_per_eV_per_atom": 0.28, "unenhanced_sommerfeld_coefficient_mJ_per_K2_per_mol_of_atoms": 0.66, "density_g_per_cm3": 10.19, "volume_Å3_per_atom": 17.8, "magnetic_order": "none", "formation_energy_with_spin_orbit_eV_per_atom": -0.343, "band_gap_with_spin_orbit_eV": 0.0, "states_at_fermi_level_with_spin_orbit_per_eV_per_atom": 0.28, "dimensions_of_bonding": 3, "is_polar": false, "nearest_neighbours_Å": {"Rh–Sn": 2.6}, "neighbours": {"Rh1": "6 Sn at 2.74 Å and 6 Rh at 3.05 Å", "Rh2": "5 Sn (3 at 2.60, 1 at 2.61 and 1 at 2.80 Å) and 6 Rh (3 at 3.05 and 3 at 3.20 Å)", "Sn": "8 Rh at 2.60 to 2.80 Å [cube]"}, "shortest_distances_of_other_pairs_Å": {"Sn–Sn": 3.32}, "lowest_mixture_of_other_formulas": [{"formula": "Rh2Sn", "space_group": "Pnma", "share_of_atoms": 0.6, "formation_energy_eV_per_atom": -0.373, "structure_is_from": "the Materials Project"}, {"formula": "RhSn", "space_group": "Pnma", "share_of_atoms": 0.4, "formation_energy_eV_per_atom": -0.488, "structure_is_by_analogy": true}], "energy_above_that_mixture_meV_per_atom": 72}, "notes_on_the_results": {"notes": ["The RhSn in the mixture lies 27 meV per atom below a measured form, which is in space group P2_13 (COD 1538742).", "The relaxed crystal is itself among the listed phases, one built by analogy with a form of Rh₃Si₂.", "No lower state came from starting with parallel spins."]}, "run_times": {"relaxation_and_ground_state": ["The learned potential PET-MAD, first guess at the structure, which DFT may not use (5 atoms): 14 s on 4 vCPUs (Intel Xeon).", "r²SCAN single point, 5 runs (5 atoms): from 4 s (448 k-points, light settings) to 9 s (972 k-points) on 4 vCPUs (Intel Xeon), summing to 32 s.", "r²SCAN relaxation (5 atoms, 525 k-points, 5 steps): 7 s on 4 vCPUs (Intel Xeon 6975P-C).", "r²SCAN single point with band energies (5 atoms, 486 k-points, bands at 231 k-points): 18 s on 4 vCPUs (Intel Xeon Platinum 8259CL).", "r²SCAN single point with density of states (5 atoms, 288 k-points, 2,304-point k-mesh for the density of states): 7 s on 4 vCPUs (Intel Xeon 6975P-C).", "r²SCAN+SOC single point with density of states (5 atoms, 288 k-points, 2,304-point k-mesh for the density of states): 11 s on 16 vCPUs (Intel Xeon 6975P-C).", "Together these used 8.1 vCPU-minutes."]}}